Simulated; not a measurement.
{"material": "LaSc₀.₅In₀.₅O₃/LaScO₃ on LaSc₀.₅In₀.₅O₃(001)", "family": "junctions of perovskite oxides", "design": {"substrate": "LaSc0.5In0.5O3", "face": "001", "first": "LaSc0.5In0.5O3", "second": "LaScO3"}, "junction": "LaSc₀.₅In₀.₅O₃/LaScO₃ on LaSc₀.₅In₀.₅O₃(001)", "structure": "perovskite", "substrate": "LaSc₀.₅In₀.₅O₃", "face": "(001)", "method": {"program": "dft", "version": "0.2.0 for most permittivities and relaxations of superlattices", "settings": "PAW at 520 eV. Each layer is relaxed in r²SCAN as a strained bulk crystal. Its band edges are those of a dielectric-dependent hybrid, which is PBE0 with its share of exact exchange set once to the inverse of the layer's electronic permittivity in r²SCAN. r²SCAN adds the shifts from a finer k-mesh and from spin–orbit coupling. The potentials at the atoms of an r²SCAN superlattice line up the two layers, whose middles are held while the interfaces relax, and the barriers are the mean of its two interfaces'."}, "check_against_measurements": {"summary": "The barrier for holes was compared with five measured junctions (Schafranek et al., 2011; Treske et al., 2015; Baniecki et al., 2017; Kim et al., 2019; Hoffmann et al., 2026), which are too few for a verdict. Two of the five are photoemission values that their authors think 0.3 and 0.4 eV too small, and two more junctions were left out since laboratories disagree. Its mean error was 0.58 eV in a value, more than the measured values' mean size of 0.34 eV, and 0.43 eV in a change between two junctions, which beats predicting no change (0.73 eV) only through one of the five. Two barriers calculated as 1.1 eV were measured as 0.16 and 0.30 eV, and one calculated as −0.54 eV as 0.15 eV. HSE06, which hadn't been chosen beforehand, did better on the same five, with 0.37 eV in a value and 0.16 eV in a change. The barrier for electrons did worse than predicting no change, with a mean error of 1.2 eV on six junctions, whose values were derived from valence offsets and gaps, or from tunnelling fits that their authors call underestimates (Kim et al., 2017 and 2019; Cho et al., 2021). Alloys and the gaps are unchecked.", "properties": {"barrier for holes": {"bar": "missed, with too few cases, an error in a change of 0.43 eV, against a bar of 0.35 and 0.73 for predicting no change, and an error in a value of 0.58 eV, against a bar of 0.17", "least_change_taken_as_resolved": "0.75 eV"}}, "failed": {"barrier for electrons": "an error in a change of 0.83 eV, against a bar of 0.13 and 0.27 for predicting no change"}}, "warnings": "An alloy is one small ordered cell, the interfaces are undoped, and the atoms don't vibrate. Whether a layer could be grown, or would relax its strain, separate or take another structure, is untested. Each bulk layer keeps a centre of inversion, so a ferroelectric is calculated unpolarised. The superlattice's free planes can polarise. In five junctions with a titanate, barring their moves in the plane changed the r²SCAN line-up by up to 0.05 eV. Relaxed in the DFT code's r²SCAN, eleven alloys' lattice constants lay from 0.1% below to 0.8% above the interpolated ones, so an alloy's strains can be out by that much. Two B cations in equal amounts are in rock-salt order, whose gap may be far from a random alloy's. The layers share an AO plane at one interface and a BO₂ plane at the other, and the barriers are the mean of the two. Those planes leave no charge even where the cations' valences differ, so any electron gas is left out.", "definitions": "The barrier for electrons is the second layer's conduction edge less the first's, and that for holes is the first's valence edge less the second's. Of the four methods, the last is the result, and the only one that the check against measurements speaks of. The substrate only sets the lattice in the plane. Strain is positive under tension, against a lattice that in an alloy is interpolated linearly between calculated ones.", "barriers_from_the_first_layer_into_the_second_eV": {"r²SCAN": {"electrons": -0.49, "holes": 0.146}, "HSE06": {"electrons": -0.3, "holes": 0.137}, "dielectric-dependent hybrid": {"electrons": -0.33, "holes": 0.107}, "that hybrid with spin–orbit coupling": {"electrons": -0.327, "holes": 0.092}}, "calculated_alignment": "between straddling and staggered, as one barrier is under 0.1 eV", "layers": [{"material": "LaSc₀.₅In₀.₅O₃", "is_an_ordered_model_of_an_alloy": true, "strains_along_the_cell_vectors_in_the_plane_percent": [0.0, 0.0], "principal_strains_in_the_plane_percent": [0.0, 0.0], "strain_along_the_growth_percent": -0.08, "mean_bonds_A": {"In–O": 2.168, "Sc–O": 2.104}, "mean_B_O_B_angles_degrees": {"in the plane": 147.2, "across the plane": 144.9}, "electronic_permittivity_r2scan": 4.52, "share_of_exact_exchange": 0.221, "orbitals_of_the_edges_r2scan": {"valence": {"O 2p": 0.948, "In 4d": 0.014, "La 5p": 0.025, "La 5d": 0.007}, "conduction": {"O 2s": 0.029, "O 2p": 0.041, "In 5p": 0.042, "Sc 3d": 0.339, "La 5d": 0.276, "La 4f": 0.268}}, "gap_eV": {"r²SCAN": 4.751, "HSE06": 5.905, "dielectric-dependent hybrid": 6.361, "that hybrid with spin–orbit coupling": 6.361}, "structure_before_relaxing_A": {"symbols": ["O", "O", "O", "O", "O", "O", "O", "O", "O", "O", "O", "O", "In", "Sc", "Sc", "In", "La", "La", "La", "La"], "cell": [[5.786, 0.0, 0.0], [0.0, 5.786, 0.0], [0.0, 0.0, 8.182]], "positions": [[1.30185, 1.59115, -0.204566], [4.19485, 1.30185, 0.204566], [1.59115, 4.48415, -0.204566], [4.48415, 4.19485, 0.204566], [0.289277, 0.0, 2.0455], [2.603723, 2.893, 2.0455], [1.30185, 1.59115, 4.295566], [4.19485, 1.30185, 3.886434], [1.59115, 4.48415, 4.295566], [4.48415, 4.19485, 3.886434], [-0.289277, 0.0, 6.1365], [3.182277, 2.893, 6.1365], [0.0, 0.0, 0.0], [2.893, 2.893, 0.0], [0.0, 0.0, 4.091], [2.893, 2.893, 4.091], [2.893, 0.0, 2.0455], [0.0, 2.893, 2.0455], [2.893, 0.0, 6.1365], [0.0, 2.893, 6.1365]]}, "structure_after_relaxing_A": {"symbols": ["O", "O", "O", "O", "O", "O", "O", "O", "O", "O", "O", "O", "In", "Sc", "Sc", "In", "La", "La", "La", "La"], "cell": [[5.786, 0.0, 0.0], [0.0, 5.786, 0.0], [-0.00508, 0.0, 8.175417]], "positions": [[1.192541, 1.745081, 7.727434], [4.040841, 1.192529, 0.468672], [1.740079, 4.593471, 7.706745], [4.58838, 4.040919, 0.447983], [0.609466, 0.213451, 2.078834], [2.280994, 3.106451, 2.008875], [1.145301, 1.700471, 4.55638], [4.08808, 1.147919, 3.639725], [1.69284, 4.638081, 4.535691], [4.635619, 4.085529, 3.619037], [5.171454, -0.213451, 6.096583], [3.499926, 2.679549, 6.166542], [-0.0, -0.0, 0.0], [2.893, 2.893, 0.0], [-0.00254, -0.0, 4.087708], [2.89046, 2.893, 4.087708], [2.955692, -0.253078, 2.049441], [-0.065232, 2.639922, 2.038267], [2.825228, 0.253078, 6.125976], [0.060152, 3.146078, 6.137149]]}}, {"material": "LaScO₃", "is_an_ordered_model_of_an_alloy": false, "strains_along_the_cell_vectors_in_the_plane_percent": [0.92, 0.92], "principal_strains_in_the_plane_percent": [0.92, 0.92], "strain_along_the_growth_percent": -0.84, "mean_bonds_A": {"Sc–O": 2.113}, "mean_B_O_B_angles_degrees": {"in the plane": 149.6, "across the plane": 146.3}, "electronic_permittivity_r2scan": 4.63, "share_of_exact_exchange": 0.216, "orbitals_of_the_edges_r2scan": {"valence": {"O 2p": 0.959, "La 5p": 0.011, "La 5d": 0.02, "La 4f": 0.006}, "conduction": {"O 2p": 0.021, "Sc 3d": 0.629, "La 5d": 0.096, "La 4f": 0.253}}, "gap_eV": {"r²SCAN": 4.406, "HSE06": 5.743, "dielectric-dependent hybrid": 6.139, "that hybrid with spin–orbit coupling": 6.126}, "structure_before_relaxing_A": {"symbols": ["O", "O", "O", "O", "O", "O", "O", "O", "O", "O", "O", "O", "Sc", "Sc", "Sc", "Sc", "La", "La", "La", "La"], "cell": [[5.786, 0.0, 0.0], [0.0, 5.786, 0.0], [0.0, 0.0, 8.062362]], "positions": [[1.30185, 1.59115, -0.201576], [4.19485, 1.30185, 0.201576], [1.59115, 4.48415, -0.201576], [4.48415, 4.19485, 0.201576], [0.289276, 0.0, 2.01559], [2.603724, 2.893, 2.01559], [1.30185, 1.59115, 4.232757], [4.19485, 1.30185, 3.829605], [1.59115, 4.48415, 4.232757], [4.48415, 4.19485, 3.829605], [-0.289276, 0.0, 6.046771], [3.182276, 2.893, 6.046771], [0.0, 0.0, 0.0], [2.893, 2.893, 0.0], [0.0, 0.0, 4.031181], [2.893, 2.893, 4.031181], [2.893, 0.0, 2.01559], [0.0, 2.893, 2.01559], [2.893, 0.0, 6.046771], [0.0, 2.893, 6.046771]]}, "structure_after_relaxing_A": {"symbols": ["O", "O", "O", "O", "O", "O", "O", "O", "O", "O", "O", "O", "Sc", "Sc", "Sc", "Sc", "La", "La", "La", "La"], "cell": [[5.786, 0.0, 0.0], [0.0, 5.786, 0.0], [0.0, 0.0, 8.038496]], "positions": [[1.193237, 1.708464, 7.61818], [4.086237, 1.184536, 0.420315], [1.699763, 4.601464, 7.61818], [4.592763, 4.077536, 0.420315], [0.578386, 0.18829, 2.009624], [2.314614, 3.08129, 2.009624], [1.193237, 1.708464, 4.439563], [4.086237, 1.184536, 3.598932], [1.699763, 4.601464, 4.439563], [4.592763, 4.077536, 3.598932], [5.207614, -0.18829, 6.028872], [3.471386, 2.70471, 6.028872], [0.0, -0.0, -0.0], [2.893, 2.893, -0.0], [0.0, -0.0, 4.019248], [2.893, 2.893, 4.019248], [2.943996, -0.237912, 2.009624], [-0.050996, 2.655088, 2.009624], [2.842004, 0.237912, 6.028872], [0.050996, 3.130912, 6.028872]]}}], "superlattice": {"thicknesses_A": {"LaSc₀.₅In₀.₅O₃": 22.5, "LaScO₃": 26.1}, "atoms_held": [1, 3, 6, 8, 11, 14, 17, 20, 23, 26, 29, 31, 34, 36, 39, 42, 45, 48, 51, 53, 56, 59, 63, 66, 70, 73, 76, 79, 82, 85, 89, 92, 95, 98, 102, 105, 108, 111, 115, 118], "structure_before_relaxing_A": {"symbols": ["O", "O", "O", "O", "O", "O", "O", "O", "O", "O", "O", "O", "O", "O", "O", "O", "O", "O", "O", "O", "O", "O", "O", "O", "O", "O", "O", "O", "O", "O", "O", "O", "O", "In", "In", "In", "Sc", "Sc", "Sc", "Sc", "Sc", "In", "In", "In", "La", "La", "La", "La", "La", "La", "La", "La", "La", "La", "La", "O", "O", "O", "O", "O", "O", "O", "O", "O", "O", "O", "O", "O", "O", "O", "O", "O", "O", "O", "O", "O", "O", "O", "O", "O", "O", "O", "O", "O", "O", "O", "O", "O", "O", "O", "O", "O", "O", "O", "Sc", "Sc", "Sc", "Sc", "Sc", "Sc", "Sc", "Sc", "Sc", "Sc", "Sc", "Sc", "Sc", "La", "La", "La", "La", "La", "La", "La", "La", "La", "La", "La", "La", "La"], "cell": [[5.786, 0.0, 0.0], [0.0, 5.786, 0.0], [-0.01397, 0.0, 48.607509]], "positions": [[1.183651, 1.745081, 48.159526], [1.192541, 1.745081, 7.727434], [1.187461, 1.745081, 15.902851], [4.035761, 1.192529, 8.644089], [4.030681, 1.192529, 16.819506], [1.731189, 4.593471, 48.138837], [1.740079, 4.593471, 7.706745], [1.734999, 4.593471, 15.882162], [4.5833, 4.040919, 8.6234], [4.57822, 4.040919, 16.798817], [0.609466, 0.213451, 2.078834], [0.604386, 0.213451, 10.254251], [0.599306, 0.213451, 18.429668], [2.280994, 3.106451, 2.008875], [2.275914, 3.106451, 10.184292], [2.270834, 3.106451, 18.359709], [1.145301, 1.700471, 4.55638], [1.140221, 1.700471, 12.731797], [1.135141, 1.700471, 20.907214], [4.08808, 1.147919, 3.639725], [4.083, 1.147919, 11.815142], [4.07792, 1.147919, 19.990559], [1.69284, 4.638081, 4.535691], [1.68776, 4.638081, 12.711108], [1.68268, 4.638081, 20.886525], [4.635619, 4.085529, 3.619037], [4.630539, 4.085529, 11.794454], [4.625459, 4.085529, 19.969871], [5.171454, 5.572549, 6.096583], [5.166374, 5.572549, 14.272], [3.499926, 2.679549, 6.166542], [3.494846, 2.679549, 14.341959], [3.489766, 2.679549, 22.517376], [-0.0, -0.0, 0.0], [5.78092, -0.0, 8.175417], [5.77584, -0.0, 16.350834], [2.88792, 2.893, 8.175417], [2.88284, 2.893, 16.350834], [5.78346, -0.0, 4.087708], [5.77838, -0.0, 12.263125], [5.7733, -0.0, 20.438542], [2.89046, 2.893, 4.087708], [2.88538, 2.893, 12.263125], [2.8803, 2.893, 20.438542], [2.955692, 5.532922, 2.049441], [2.950612, 5.532922, 10.224858], [2.945532, 5.532922, 18.400275], [5.720768, 2.639922, 2.038267], [5.715688, 2.639922, 10.213684], [5.710608, 2.639922, 18.389101], [2.825228, 0.253078, 6.125976], [2.820148, 0.253078, 14.301393], [0.060152, 3.146078, 6.137149], [0.055072, 3.146078, 14.312566], [0.049992, 3.146078, 22.487983], [1.179267, 1.708464, 24.071705], [1.179267, 1.708464, 32.110201], [1.179267, 1.708464, 40.148697], [4.072267, 1.184536, 24.912336], [4.072267, 1.184536, 32.950832], [4.072267, 1.184536, 40.989328], [4.086237, 1.184536, 0.420315], [1.685793, 4.601464, 24.071705], [1.685793, 4.601464, 32.110201], [1.685793, 4.601464, 40.148697], [4.578793, 4.077536, 24.912336], [4.578793, 4.077536, 32.950832], [4.578793, 4.077536, 40.989328], [4.592763, 4.077536, 0.420315], [0.564416, 0.18829, 26.501645], [0.564416, 0.18829, 34.540141], [0.564416, 0.18829, 42.578637], [2.300644, 3.08129, 26.501645], [2.300644, 3.08129, 34.540141], [2.300644, 3.08129, 42.578637], [1.179267, 1.708464, 28.931584], [1.179267, 1.708464, 36.97008], [1.179267, 1.708464, 45.008576], [4.072267, 1.184536, 28.090953], [4.072267, 1.184536, 36.129449], [4.072267, 1.184536, 44.167945], [1.685793, 4.601464, 28.931584], [1.685793, 4.601464, 36.97008], [1.685793, 4.601464, 45.008576], [4.578793, 4.077536, 28.090953], [4.578793, 4.077536, 36.129449], [4.578793, 4.077536, 44.167945], [5.193644, 5.59771, 22.482397], [5.193644, 5.59771, 30.520893], [5.193644, 5.59771, 38.559389], [5.193644, 5.59771, 46.597885], [3.457416, 2.70471, 30.520893], [3.457416, 2.70471, 38.559389], [3.457416, 2.70471, 46.597885], [5.77203, -0.0, 24.492021], [5.77203, -0.0, 32.530517], [5.77203, -0.0, 40.569013], [2.87903, 2.893, 24.492021], [2.87903, 2.893, 32.530517], [2.87903, 2.893, 40.569013], [2.893, 2.893, 0.0], [5.77203, -0.0, 28.511269], [5.77203, -0.0, 36.549765], [5.77203, -0.0, 44.588261], [2.87903, 2.893, 28.511269], [2.87903, 2.893, 36.549765], [2.87903, 2.893, 44.588261], [2.930026, 5.548088, 26.501645], [2.930026, 5.548088, 34.540141], [2.930026, 5.548088, 42.578637], [5.721034, 2.655088, 26.501645], [5.721034, 2.655088, 34.540141], [5.721034, 2.655088, 42.578637], [2.828034, 0.237912, 22.482397], [2.828034, 0.237912, 30.520893], [2.828034, 0.237912, 38.559389], [2.828034, 0.237912, 46.597885], [0.037026, 3.130912, 30.520893], [0.037026, 3.130912, 38.559389], [0.037026, 3.130912, 46.597885]]}, "structure_after_relaxing_A": {"symbols": ["O", "O", "O", "O", "O", "O", "O", "O", "O", "O", "O", "O", "O", "O", "O", "O", "O", "O", "O", "O", "O", "O", "O", "O", "O", "O", "O", "O", "O", "O", "O", "O", "O", "In", "In", "In", "Sc", "Sc", "Sc", "Sc", "Sc", "In", "In", "In", "La", "La", "La", "La", "La", "La", "La", "La", "La", "La", "La", "O", "O", "O", "O", "O", "O", "O", "O", "O", "O", "O", "O", "O", "O", "O", "O", "O", "O", "O", "O", "O", "O", "O", "O", "O", "O", "O", "O", "O", "O", "O", "O", "O", "O", "O", "O", "O", "O", "O", "Sc", "Sc", "Sc", "Sc", "Sc", "Sc", "Sc", "Sc", "Sc", "Sc", "Sc", "Sc", "Sc", "La", "La", "La", "La", "La", "La", "La", "La", "La", "La", "La", "La", "La"], "cell": [[5.786, 0.0, 0.0], [0.0, 5.786, 0.0], [-0.01397, 0.0, 48.607509]], "positions": [[1.18081, 1.748051, 48.17606], [1.192541, 1.745081, 7.727434], [1.187713, 1.744251, 15.902571], [4.035761, 1.192529, 8.644089], [4.030937, 1.19299, 16.821879], [1.734986, 4.598041, 48.165281], [1.740079, 4.593471, 7.706745], [1.734623, 4.593041, 15.881011], [4.5833, 4.040919, 8.6234], [4.57779, 4.040753, 16.800142], [0.609542, 0.214041, 2.092694], [0.604386, 0.213451, 10.254251], [0.598968, 0.212753, 18.430931], [2.280268, 3.105301, 2.02023], [2.275914, 3.106451, 10.184292], [2.269442, 3.107567, 18.357346], [1.145263, 1.69901, 4.564128], [1.140221, 1.700471, 12.731797], [1.132619, 1.701814, 20.900976], [4.087929, 1.147486, 3.647749], [4.083, 1.147919, 11.815142], [4.075346, 1.143208, 19.996652], [1.690825, 4.636692, 4.542005], [1.68776, 4.638081, 12.711108], [1.683017, 4.638863, 20.889469], [4.634087, 4.086157, 3.626436], [4.630539, 4.085529, 11.794454], [4.627335, 4.083319, 19.97482], [5.169801, 5.572672, 6.101502], [5.166374, 5.572549, 14.272], [3.500537, 2.679979, 6.170214], [3.494846, 2.679549, 14.341959], [3.478915, 2.693029, 22.500683], [0.002008, -0.001343, 0.023294], [5.78092, 0.0, 8.175417], [5.775837, -0.000616, 16.352045], [2.88792, 2.893, 8.175417], [2.882831, 2.893501, 16.34975], [5.781927, 9.2e-05, 4.097104], [5.77838, 0.0, 12.263125], [5.773938, -0.002431, 20.445077], [2.889858, 2.891997, 4.09462], [2.88538, 2.893, 12.263125], [2.876148, 2.891749, 20.431361], [2.953905, 5.529508, 2.059699], [2.950612, 5.532922, 10.224858], [2.944621, 5.533612, 18.401625], [5.721004, 2.639649, 2.048452], [5.715688, 2.639922, 10.213684], [5.70954, 2.637534, 18.390647], [2.824954, 0.253359, 6.129419], [2.820148, 0.253078, 14.301393], [0.059592, 3.146272, 6.141078], [0.055072, 3.146078, 14.312566], [0.04697, 3.137544, 22.485056], [1.180348, 1.708074, 24.073936], [1.179267, 1.708464, 32.110201], [1.180205, 1.708225, 40.145945], [4.074651, 1.186647, 24.915954], [4.072267, 1.184536, 32.950832], [4.073052, 1.185267, 40.983111], [4.037672, 1.19141, 0.478112], [1.684719, 4.600966, 24.066811], [1.685793, 4.601464, 32.110201], [1.684921, 4.600816, 40.146957], [4.57679, 4.081926, 24.918398], [4.578793, 4.077536, 32.950832], [4.578066, 4.078883, 40.984329], [4.590526, 4.03583, 0.455826], [0.563097, 0.188286, 26.499146], [0.564416, 0.18829, 34.540141], [0.56513, 0.19066, 42.570618], [2.300706, 3.08319, 26.502732], [2.300644, 3.08129, 34.540141], [2.301529, 3.08133, 42.574009], [1.179022, 1.70917, 28.93009], [1.179267, 1.708464, 36.97008], [1.18007, 1.708418, 45.002178], [4.072166, 1.185103, 28.091885], [4.072267, 1.184536, 36.129449], [4.074484, 1.189363, 44.152532], [1.686205, 4.602525, 28.931136], [1.685793, 4.601464, 36.97008], [1.685017, 4.601478, 44.994178], [4.5792, 4.077409, 28.093239], [4.578793, 4.077536, 36.129449], [4.576283, 4.079884, 44.155504], [5.184581, 5.585582, 22.468287], [5.194513, 5.597279, 30.520725], [5.193644, 5.59771, 38.559389], [5.172117, 5.585828, 46.565458], [3.456689, 2.704085, 30.521312], [3.457416, 2.70471, 38.559389], [3.466419, 2.692603, 46.598056], [5.76813, 0.001354, 24.486588], [5.77203, 0.0, 32.530517], [5.771774, 0.000898, 40.56432], [2.880254, 2.896108, 24.497279], [2.87903, 2.893, 32.530517], [2.879213, 2.89284, 40.566159], [2.890602, 2.889888, 0.009885], [5.772172, -0.000285, 28.510132], [5.77203, 0.0, 36.549765], [5.770489, 0.002673, 44.572265], [2.879159, 2.893812, 28.512017], [2.87903, 2.893, 36.549765], [2.882316, 2.894249, 44.583049], [2.929629, 5.550656, 26.502251], [2.930026, 5.548088, 34.540141], [2.930152, 5.547486, 42.570563], [5.720504, 2.654808, 26.502697], [5.721034, 2.655088, 34.540141], [5.72176, 2.657019, 42.571137], [2.824445, 0.246858, 22.479798], [2.828201, 0.23799, 30.520906], [2.828034, 0.237912, 38.559389], [2.81801, 0.244447, 46.581643], [0.037, 3.131088, 30.520585], [0.037026, 3.130912, 38.559389], [0.038611, 3.139552, 46.58669]]}}, "run_times": ["r²SCAN relaxation of a strained layer in the DFT code, 4 runs (20 atoms): 58 to 89 s each on 16 vCPUs (AMD EPYC, Intel Xeon).", "r²SCAN bands and permittivity of a strained layer in the DFT code, 2 runs (20 atoms): 82 to 149 s each on 16 vCPUs (AMD EPYC, Intel Xeon).", "r²SCAN, HSE06, dielectric-dependent hybrid and spin–orbit levels of a strained layer in the DFT code, 2 runs (20 atoms): 217 to 272 s each on 16 vCPUs (AMD EPYC, Intel Xeon).", "r²SCAN relaxation of the superlattice (120 atoms): 274 s on 16 vCPUs (Intel Xeon)."]}